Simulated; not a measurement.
{"formula": "Ti2Au2In", "space_group": "P4/mbm", "property": "altermagnetism and spin splitting", "method": {"name": "r²SCAN", "program": "The DFT code and BoltzTraP2 26.3.1", "known_error": "Its classing of a given order agreed with a second analysis for all 137 antiferromagnets in our tests, and r²SCAN overstated the largest splitting by 40% in the one metal that we set against photoemission (Yang et al., arXiv:2405.12575)."}, "notes": ["The remaining notes are on the crystal's structure and ground state.", "r²SCAN can give a metal moments that are too large, or that the real one lacks, and can choose the wrong order."], "caution": "Some of these results are doubtful; see the notes after them.", "values": {"is_altermagnet": true, "largest_spin_moment_within_a_sphere_μB": 0.65, "wave_type": "d", "mean_splitting_in_the_top_1_eV_of_filled_states_eV": 0.041, "mean_splitting_in_the_bottom_1_eV_of_empty_states_eV": 0.039, "largest_splitting_in_those_filled_states_eV": 0.334, "largest_spin_polarisation_of_a_current_percent": 18, "is_clearly_below_other_sorts_of_order": null, "best_other_order_less_best_altermagnet_meV_per_magnetic_atom": 4.2}, "structure": {"cell": {"a": 7.55, "c": 3.22}, "sites": [["Ti", "4g", 0.1664, 0.6664, 0], ["Au", "4h", 0.3697, 0.8697, 0.5], ["In", "2b", 0, 0, 0.5]], "relaxed_in": "r²SCAN", "starting_structure": "a calculated one from the Alexandria database"}, "ground_state": {"method": "r²SCAN", "program": "dft", "energy_above_hull_meV_per_atom": 41, "magnetic_order": "antiferromagnetic"}, "notes_on_the_results": {"notes": ["Those differ slightly, which adds to the error of any difference between the runs, and can by itself fail a check.", "In the calculated order, spins are parallel out to 3.55 Å, and opposed in all of the Ti–Ti pairs at 3.98 Å and in none at 4.80 Å. The real crystal's pattern can be another.", "It is an altermagnet, of d-wave type. No translation or inversion takes one spin's atoms to the other's, but a fourfold rotation does. So the two spins' bands are split, with a sign that changes across two surfaces through Γ. Of the orders that were searched, the best that isn't an altermagnet lies 4.2 meV per Ti higher. That compares the best order of each sort on the structure and k-points of the search's rougher runs, and so leaves out what each gains by relaxing. An order that alternates from cell to cell is no altermagnet. For each of the 5 distinct ways to double the cell, the one that is most like this order was also run, with no atom moved from this order's own relaxed structure. The lowest of those, which alternates across the (110) planes, lies 4.2 meV per Ti higher. Of the others, 1 couldn't be compared, since it turned into an altermagnet as the electrons converged. The energy that is given for the best other order counts the lowest of the doubled cells too.", "The splittings leave out spin–orbit coupling, and are between each band and the same band of the other spin at its k-point. A mean splitting is over a mesh of 1,009 k-points that is skewed to keep off the planes where symmetry allows no splitting. The largest splitting found in the top 1 eV of the filled states is 0.33 eV, between −0.03 and +0.30 eV from the Fermi level, at a point near k = (0.3, 0.3, 0.18). Bands are paired in order of energy, which understates a splitting where they cross. By BoltzTraP2, at 300 K and with one relaxation time for both spins, a current is polarised by up to 18%, one way along [1 1 0] and the other way along [1 −1 0]. Here k is in the reciprocal axes of the conventional cell."]}, "run_times": {"this_property": ["r²SCAN single point with band energies (10 atoms, 500 k-points, bands at 504 k-points, spin-polarised): 67 s on 16 vCPUs (Intel Xeon).", "BoltzTraP2, band interpolation and Boltzmann transport for one spin (10 atoms, 9 bands, 186 irreducible k-points): 3 s on 16 vCPUs (Intel Xeon).", "r²SCAN single point, 6 runs (spin-polarised): from 19 s (10 atoms, 320 k-points) to 1.7 min (20 atoms, 160 k-points) on 16 vCPUs (Intel Xeon), summing to 6.1 min.", "r²SCAN single point (20 atoms, 160 k-points, spin-polarised): 23 s on 16 vCPUs (AMD EPYC).", "Together these used 2.0 vCPU-hours."]}}